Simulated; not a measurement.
{"formula": "Rb3K4AgCl8", "space_group": "C2/m", "property": "spin–orbit splittings at the band edges", "method": {"name": "r²SCAN with spin–orbit coupling", "program": "dft", "known_error": "In our tests on 11 semiconductors with no atom heavier than tellurium, r²SCAN's split-off energies were typically 5% under the measured ones (in Carrier and Wei, arXiv:cond-mat/0403409), while its gaps are usually too narrow, and its spin splittings have had only one test against measurement (Sakano et al., arXiv:1205.3005)."}, "notes": ["The bands, and so the gap, were made self-consistent with spin–orbit coupling, with no atom moved.", "The crystal has an inversion, which with time reversal keeps every level twofold, so no band's spins are split.", "Coordinates of k are in the reciprocal axes of the conventional cell.", "The remaining notes are on the crystal's structure and ground state.", "r²SCAN+rVV10 puts Cu's and Ag's filled d levels too high, so such a compound's gap is typically 1 to 2 eV too narrow, and can close."], "values": {"r²SCAN_gap_without_the_coupling_eV": 3.81, "r²SCAN_gap_with_the_coupling_eV": 3.78, "valence_top_at": "zone-boundary point k = (1, 0, 0)", "conduction_bottom_at": "Γ", "valence_spin_splitting_meV": 0, "valence_spin_splitting_coefficient_α_eV_Å": 0, "conduction_spin_splitting_meV": 0, "conduction_spin_splitting_coefficient_α_eV_Å": 0}, "structure": {"cell": {"a": 15.325, "b": 8.85, "c": 8.817, "beta": 124.77}, "sites": [["Rb", "2a", 0, 0, 0], ["Rb", "4e", 0.25, 0.25, 0], ["K", "2c", 0, 0, 0.5], ["K", "2d", 0, 0.5, 0.5], ["K", "4f", 0.25, 0.25, 0.5], ["Ag", "2b", 0, 0.5, 0], ["Cl", "4i", 0.2483, 0, 0.7389], ["Cl", "4i", 0.255, 0, 0.265], ["Cl", "8j", 0.0045, 0.2753, 0.2379]], "relaxed_in": "r²SCAN+rVV10", "starting_structure": "a calculated one from the Alexandria database"}, "ground_state": {"method": "r²SCAN+rVV10", "program": "dft", "energy_above_hull_meV_per_atom": 43, "magnetic_order": "none"}, "notes_on_the_results": {"notes": ["Without the coupling, neither edge is a threefold level that lies clear of the other bands, so no split-off energy is given."]}, "run_times": {"this_property": ["r²SCAN single point (16 atoms, 24 k-points): 22 s on 4 vCPUs (Intel Xeon).", "r²SCAN single point (16 atoms, 72 k-points): 9 s on 16 vCPUs (Intel Xeon).", "r²SCAN single point with band energies (16 atoms, 24 k-points, bands at 65 k-points): 14 s on 16 vCPUs (Intel Xeon).", "r²SCAN single point with band energies (16 atoms, 24 k-points, bands at 11 k-points): 24 s on 4 vCPUs (Intel Xeon).", "r²SCAN+SOC single point with band energies (16 atoms, 24 k-points, with a search for the band edges over many further k-points): 22 s on 16 vCPUs (Intel Xeon).", "Together these used 15 vCPU-minutes."]}}